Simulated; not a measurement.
{"formula": "CrCo7", "space_group": "P-6m2", "property": "optical response and colour of a metal", "method": {"name": "r²SCAN", "program": "dft", "known_error": "In our tests on 21 metals, its reflectance near 633 nm missed the measured one by 4 percentage points in the median, but by 19 to 28 in copper, TiN and AuAl₂, and in an earlier test by 38 in VN."}, "notes": ["The spectrum is that of independent particles, without local fields or spin–orbit coupling. The free electrons' damping isn't calculated, but taken as 0.1 eV. The transitions between bands are smeared by 0.1 eV, and their lifetimes, which would smooth peaks and dips, are left out.", "A reflectance is a flat surface's at normal incidence, and the colour is that of its mirror reflection in daylight. They and ε are means over polarisations. The film is free-standing and has that mean ε, and the sunlight is AM1.5G. The sphere is far smaller than the wavelength, and a value for a range is a mean over photon energy.", "These are the figures of the magnetic order that is given, and can change much with that order. The plasma energy and colour can be far off if the moments are false.", "The lowest plasmon is taken as the first energy at which ε₁ rises through zero with an ε₂ under 2, or under 5 if that zero is sharp. The strongest peak of energy loss can lie far higher. Over 8 eV ε₁ often grazes zero, so the plasmon can be many eV wide, and another zero could have counted. Its energy hasn't been tested against measurement.", "The remaining notes are on the crystal's structure and ground state.", "r²SCAN puts the magnetic metals Cr, Fe and Co too low in energy beside many of their compounds, so one that has been made can seem unstable, most of all where that element is among its competing phases.", "r²SCAN can give a metal moments that are too large, or that the real one lacks, and can choose the wrong order."], "values": {"unscreened_plasma_energy_of_free_electrons_eV": 4.37, "least_unscreened_plasma_energy_over_polarisations_eV": 3.65, "polarisation_of_plasmon_and_onset": "along c", "lowest_plasmon_eV": 12.09, "interband_onset_eV": null, "reflectance_percent": {"450 nm": 69, "550 nm": 69, "633 nm": 68, "650 nm": 67}, "permittivity_at_633_nm": {"ε1": -6.8, "ε2": 43}, "interband_ε2": {"0.5 eV": 78, "0.75 eV": 58, "1 eV": 50, "1.25 eV": 51, "1.5 eV": 53, "2 eV": 42, "3 eV": 17, "5 eV": 5.5}, "plasmonic_quality_−ε1/ε2_at_633_nm": 0.16, "colour_CIELAB": {"L*": 87, "a*": 0, "b*": 0, "C*": 0}, "sunlight_absorbed_by_an_opaque_piece_percent": 31, "daylight_through_a_10_nm_film_percent": 11, "width_of_hyperbolic_range_eV": 0.0, "absorption_of_a_small_sphere_in_water_um2_per_um3": {"400 to 700 nm": 8.9, "700 to 1350 nm": 2.8}, "mean_interband_ε2_from_800_to_2500_nm": 56}, "structure": {"cell": {"a": 5.002, "c": 4.01}, "sites": [["Cr", "1a", 0, 0, 0], ["Co", "1d", "1/3", "2/3", 0.5], ["Co", "3j", 0.5003, 0.4997, 0], ["Co", "3k", 0.8298, 0.1702, 0.5]], "relaxed_in": "r²SCAN", "starting_structure": "a calculated one from the Alexandria database"}, "ground_state": {"method": "r²SCAN", "program": "dft", "energy_above_hull_meV_per_atom": 108, "magnetic_order": "ferrimagnetic"}, "notes_on_the_results": {"notes": ["The free electrons' plasma energy is 4.37 eV (3.7 across c and 5.5 along c). The plasmon is given for light polarised along c, where the crystal conducts best. That polarisation's ε₁ first rises through zero at 1.22 eV, but with an ε₂ of 39 that is too damped to count as a plasmon. The lowest zero that is sharp, or has little loss, is the plasmon at 12.09 eV.", "Up to 8 eV, the mean ε₂ of the transitions between bands has a local peak of 5.8 at 7.0 eV. For light polarised along c, the ε₂ of the transitions between bands is already over 1 at 0.3 eV, the lowest energy that is looked at, so no onset is given. A clear window, in which it stays under 1 just above the plasmon, is looked for only where the plasmon lies under 5 eV.", "The absorption of a small sphere of it in water has no strong, clear peak between 0.5 and 5 eV, but rises to 91 μm² per μm³ by 5 eV. The sphere's plasmon needs ε₁ near −3.5 and a small ε₂.", "From 0.79 eV to 1.21 eV, ε₁ is negative for one polarisation and positive for another, and that is the widest of several such stretches. But to count as hyperbolic it has to be larger in size than ε₂ in both, and no such range is 0.05 eV wide. Within that stretch it comes nearest at 0.96 eV, where ε is 20 + 53i across c and −22 + 48i along c."]}, "run_times": {"this_property": ["r²SCAN single point with independent-particle optics (8 atoms, 1,200 k-points, 143 bands, k·p interpolation between the k-points, spin-polarised): 4.7 min on 4 vCPUs (AMD EPYC)."]}}